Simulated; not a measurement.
{"formula": "Na3WN3", "space_group": "Cc", "property": "Bader charges", "method": {"name": "r²SCAN, with Bader's analysis of the density", "program": "our DFT code", "known_error": "In our tests on over 100 crystals, our DFT code's and VASP's mean charges of an element differed by 0.01 e in the median, and by about 0.3 e at most, in perchlorates, where our DFT code's match a calculation with all the electrons."}, "notes": ["Sites are numbered by element in the order of the structure's list, and are given only where an element's atoms differ by 0.05 e or more.", "A Bader charge is not an oxidation state: in a salt it's usually smaller, and in an alloy it also counts how the atoms share the space.", "Our own script averages the atoms' charges, and gives any maximum of the density on a bond between two like atoms of a non-metal or metalloid to those atoms.", "The values leave out spin–orbit coupling.", "The remaining notes are on the crystal's structure and ground state.", "The gap in r²SCAN is typically 20 to 30% too narrow, by our tests."], "structure": {"cell": {"a": 13.655, "b": 11.001, "c": 6.361, "beta": 117.06}, "sites": [["Na", "4a", 0, 0.0219, 0], ["Na", "4a", 0.0185, 0.4859, 0.4373], ["Na", "4a", 0.1322, 0.2894, 0.8983], ["Na", "4a", 0.2524, 0.0359, 0.9682], ["Na", "4a", 0.2607, 0.4822, 0.6758], ["Na", "4a", 0.3719, 0.2354, 0.3972], ["W", "4a", 0.1368, 0.2375, 0.3721], ["W", "4a", 0.3891, 0.2598, 0.9407], ["N", "4a", 0.1416, 0.392, 0.2753], ["N", "4a", 0.1748, 0.1337, 0.1984], ["N", "4a", 0.2423, 0.2225, 0.6985], ["N", "4a", 0.3806, 0.3892, 0.1085], ["N", "4a", 0.4372, 0.1301, 0.138], ["N", "4a", 0.4879, 0.3026, 0.8121]], "relaxed_in": "r²SCAN", "starting_structure": "a measured one from the Crystallography Open Database"}, "values": {"mean_charges_e": {"Na": 0.85, "W": 2.34, "N": -1.63}, "charges_of_unlike_sites_e": {"N1": -1.62, "N2": -1.62, "N3": -1.66, "N4": -1.6, "N5": -1.61, "N6": -1.65}, "mean_basin_volumes_Å3": {"Na": 9.3, "W": 13.2, "N": 21.7}}, "ground_state": {"method": "r²SCAN", "program": "our DFT code", "energy_above_hull_meV_per_atom": 0, "magnetic_order": "none"}, "run_times": {"this_property": ["Our DFT code, r²SCAN single point with Bader charges (28 atoms, 96 k-points): 24 s on 16 vCPUs (AMD EPYC)."]}}